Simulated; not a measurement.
{"step": "Ru(cymene)(chd)* → Ru(cymene)* + chd*", "abbreviations": {"cymene": "p-cymene, C10H14", "chd": "1,3-cyclohexadiene, C6H8"}, "face": "Ru(10-15)", "about": "Part of a network of reactions for the thermal atomic layer deposition of Ru on itself. The slab was cut from the crystal at rev-vdW-DF2's lattice (a = 2.711, c = 4.276 Å), and is 7.2 Å thick, with its lowest 50% of atoms held. It has narrow (0001) terraces, between steps of both close-packed sorts. In rev-vdW-DF2's tests of this slab with Cl, CO and an adatom, a finer k-mesh than the energies' moved an energy of adsorption by up to 0.01 eV (0.6%), a wider cell (where the site was the same) by 0.01 eV (0.6%), and more held layers by 0.13 eV (7.0%), where the percentages are of those energies' mean size.", "method": "Plane-wave PAW DFT in our DFT code. rev-vdW-DF2 made the structures and vibrations, from starts that learned potentials proposed, and r²SCAN+rVV10, optB88-vdW and RPBE are single points on those structures. optB88-vdW is close kin to rev-vdW-DF2, so their agreement shows little, and RPBE has no dispersion, so it binds large fragments too weakly. A star marks what is adsorbed. Each fragment is alone in its cell on a clean face, where a film that grows is crowded and rough. Energies are electronic, with no zero-point energy unless they say so. The slab is Ru100, with its lowest 50 atoms held, in a cell of 1.69 nm² by 25 Å, with a dipole correction. Its k-mesh is 2×2 shifted for structures and 2×2 shifted for energies, which are extrapolated from a Gaussian smearing of 0.2 eV. Each energy had a search for lower electronic states. rev-vdW-DF2's also tested for a magnet, and the other methods have spin only where it found one. Wavenumbers are with the slab held still, so by the reduced mass the stretch of a bond to one of its atoms is too low, by up to about half where that atom is much the lighter. Reactants and products are each at their lowest found, and apart, from runs that aren't among those timed here. For a metal complex that any cycle doses, a whole silane, H2, O2, O3 and N2O, that is only among the forms in which it lands from the gas. Free molecules and solids were relaxed in rev-vdW-DF2 too, in cells and meshes of their own, and each method has one cutoff for them and the slab. Atoms count as bonded within 1.22 times the sum of their covalent radii plus 0.1 Å, and hollows of different stacking aren't told apart.", "search": "The learned potential PET-MAD began 32 scans, and refined the lowest, which it also tried at 24 other places. Another learned potential climbed from 32 copies of the lowest tops. DFT tried 3 of the lowest paths, and a lower one may exist. Moves between sites and conformers are taken to be faster than the step. One calculator jumped between all these structures, which is the likely cause of any warning on its trajectory's energy.", "known_errors": ["Against 15 barriers of small molecules on Ru, Rh, Ir and NiAl, derived from measurements (three are those of functionals that match molecular beams, one of them RPBE), the mean absolute error was 0.41 eV (46% of the mean size) in rev-vdW-DF2, 0.50 (55%) in r²SCAN+rVV10, 0.35 (39%) in optB88-vdW and 0.16 (18%) in RPBE. On average rev-vdW-DF2 put the 7 from the gas 0.56 eV (77%) too low, the 5 splittings on the surface 0.29 eV (31%) too low and the 3 recombinations 0.28 eV (22%) too high. In rev-vdW-DF2, 29 differences between them of over 0.2 eV (0.87 on average) were 58% off, and 86% had the right sign. So rev-vdW-DF2 missed our pass mark (0.2 eV and 25%, with differences under 50% off and 85% right in sign). RPBE met it. Trends between faces are barely tested. No measured case had a halogen, a precursor or a large ligand, or was on Mo or a silicide.", "In all 26 whole reactions that were checked against tabulated enthalpies (of metal halides, carbonyls and RuO₄), all four methods put the way from the gaseous precursor to the film too far uphill, by a mean 1.6 to 1.9 eV a molecule (47% to 57% of the mean size). Their spread doesn't show this error, and how it's shared among the steps is unknown.", "A random 162 steps were searched again on PET-MAD alone, about three times as hard and from another seed. In rev-vdW-DF2 its top was over 0.1 eV lower (about 14% of a typical barrier) in 24, and that much higher in 11. Only 10 of the lower ones were converged saddles that lead to the products, and those were at most 0.5 eV lower.", "As a test of the program alone, VASP made r²SCAN+rVV10 single points on the same structures for 1099 steps of smaller fragments without spin. Its barriers differed from our DFT code's by a mean 0.004 eV (0.6% of their mean size), and by at most 0.03."], "outcome": "The top is a saddle that was converged on DFT's forces, with a negative curvature along its mode. DFT relaxations from its two sides gave the structures before and after it. Those could stop at 0.05 eV/Å, so either may be a shelf and no true minimum.", "top_above_the_reactants_eV": {"rev-vdW-DF2": 0.48, "r²SCAN+rVV10": 0.54, "optB88-vdW": 0.39, "RPBE": 0.23, "range": "0.31 eV, 76% of their mean size (0.15 eV without RPBE)"}, "top_above_the_free_molecule_eV": {"rev-vdW-DF2": -5.18, "r²SCAN+rVV10": -5.86, "optB88-vdW": -5.12, "RPBE": -1.82, "range": "4.04 eV, 90% of their mean size (0.74 eV without RPBE)", "signs": "agree"}, "reaction_energy_eV": {"rev-vdW-DF2": -0.77, "r²SCAN+rVV10": -0.89, "optB88-vdW": -0.81, "RPBE": -1.01, "range": "0.24 eV, 28% of their mean size (0.12 eV without RPBE)", "signs": "agree"}, "rates": {"about": "By transition-state theory, at kT/h over the highest in free energy of the top and the two sides, with no tunnelling, diffusion or count of equivalent paths. Where two fragments meet, a constant is per site, and is to be multiplied by both coverages. The adsorbate's atoms vibrate harmonically on a rigid slab, with imaginary modes and those under 50 cm⁻¹ raised to that, which understates the entropy of what is loosely bound.", "°C": [200, 300, 400], "forward": {"rev-vdW-DF2_zero_point_change_to_the_top_eV": 0.01, "rev-vdW-DF2_prefactor_over_the_top_at_300_°C_per_s": "2.9e+13", "log10_rate_constant_per_s": {"rev-vdW-DF2": [8.1, 9.1, 9.8], "r²SCAN+rVV10": [7.6, 8.6, 9.4], "optB88-vdW": [9.1, 9.9, 10.5], "RPBE": [10.9, 11.4, 11.7], "range": [3.3, 2.8, 2.3], "range_without_RPBE": [1.5, 1.3, 1.1]}}, "backward": {"rev-vdW-DF2_zero_point_change_to_the_top_eV": -0.02, "rev-vdW-DF2_prefactor_over_the_top_at_300_°C_per_s": "2.0e+13", "log10_rate_constant_per_s": {"rev-vdW-DF2": [0.1, 2.4, 4.1], "r²SCAN+rVV10": [-1.7, 1.0, 2.9], "optB88-vdW": [0.7, 3.0, 4.6], "RPBE": [0.4, 2.7, 4.3], "range": [2.4, 2.0, 1.7], "range_without_RPBE": [2.4, 2.0, 1.7]}}, "from_the_gas": {"about": "Of an ideal gas that is trapped at every collision, and then either leaves or takes this step, on 15 sites a nm².", "collisions_per_site_and_s_at_10_Pa": [4500.0, 4100.0, 3800.0], "log10_chance_per_collision": {"rev-vdW-DF2": [0.0, 0.0, 0.0], "r²SCAN+rVV10": [0.0, 0.0, 0.0], "optB88-vdW": [0.0, 0.0, 0.0], "RPBE": [0.0, 0.0, 0.0], "range": [0.0, 0.0, 0.0], "range_without_RPBE": [0.0, 0.0, 0.0]}}}, "in_rev-vdW-DF2": {"apart": {"Ru(cymene)(chd)*": "Ru to 5 Ru; C to 1 Ru (×8); C to 2 Ru", "Ru(cymene)*": "Ru to 5 Ru; C to 1 Ru (×5)", "chd*": "C to 1 Ru (×4)"}, "along_the_path": {"before": {"eV_against_the_top_on_the_structures_mesh": -0.46, "parting_Ru1–C38_Å": 2.37, "bonded": "Ru to 5 Ru; C to 1 Ru (×8); C to 2 Ru"}, "top": {"eV_against_the_top_on_the_structures_mesh": 0.0, "parting_Ru1–C38_Å": 3.18, "bonded": "Ru to 5 Ru; C to 1 Ru (×8)"}, "after": {"eV_against_the_top_on_the_structures_mesh": -0.62, "parting_Ru1–C38_Å": 4.55, "bonded": "Ru to 5 Ru; C to 1 Ru (×9)"}}, "at_the_top": {"bonds_to_the_slab_Å": {"Ru1–Ru(s)": [2.49, 2.54, 2.56, 2.7, 2.71], "C6–Ru(s)": [2.17], "C7–Ru(s)": [2.5], "C9–Ru(s)": [2.18], "C11–Ru(s)": [2.28], "C24–Ru(s)": [2.48], "C26–Ru(s)": [2.15], "C28–Ru(s)": [2.29], "C30–Ru(s)": [2.16]}, "own_bonds_Å": {"C2–C6": 1.51, "C6–C7": 1.44, "C7–C9": 1.45, "C9–C11": 1.44, "C11–C12": 1.52, "C12–C14": 1.53, "C12–C18": 1.54, "Ru1–C22": 2.15, "C11–C22": 1.46, "Ru1–C24": 2.5, "C6–C24": 1.44, "C22–C24": 1.45, "C26–C28": 1.46, "C28–C30": 1.44, "C30–C32": 1.51, "C32–C35": 1.54, "C26–C38": 1.44, "C35–C38": 1.53}, "bader_charge_e": -0.58, "bader_charges_e": {"Ru1": 0.15, "C2": 0.03, "C6": -0.08, "C7": -0.12, "C9": -0.11, "C11": -0.09, "C12": 0.07, "C14": 0.01, "C18": 0.03, "C22": -0.13, "C24": -0.12, "C26": -0.14, "C28": -0.13, "C30": -0.13, "C32": 0.06, "C35": 0.04, "C38": -0.13}, "work_function_eV": {"clean": 4.87, "with_it": 3.79}, "d_band_centre_of_the_bonded_atoms_when_clean_eV": -1.42, "largest_move_of_a_slab_atom_Å": 0.16, "wavenumbers_cm-1": "114i 43 52 55 57 78 98 105 140 146 154 170 175 178 198 203 209 232 246 254 266 271 297 316 349 406 423 445 471 498 502 509 535 548 571 639 659 671 738 742 755 782 792 797 818 842 862 866 867 892 902 923 929 939 956 970 981 995 1006 1039 1050 1090 1091 1092 1108 1126 1150 1166 1166 1200 1225 1253 1254 1264 1294 1295 1310 1327 1344 1351 1354 1355 1364 1380 1382 1397 1398 1401 1424 1426 1430 1432 1442 1445 1450 2562 2733 2869 2875 2891 2913 2926 2933 2959 2972 2978 2978 2991 2999 3002 3005 3017 3037 3037 3054 3061 3062", "structure_Å": "Ru1 0.00 0.00 0.55; C2 4.30 -0.71 2.57; H3 5.26 -0.47 2.08; H4 4.10 -1.79 2.44; H5 4.41 -0.52 3.66; C6 3.18 0.13 2.01; C7 3.41 1.49 1.61; H8 4.46 1.83 1.56; C9 2.39 2.51 1.77; H10 2.73 3.55 1.89; C11 1.05 2.16 2.14; C12 0.13 3.24 2.67; H13 0.24 4.14 1.99; C14 -1.35 2.86 2.69; H15 -1.97 3.75 2.93; H16 -1.55 2.11 3.47; H17 -1.68 2.48 1.71; C18 0.60 3.72 4.06; H19 -0.04 4.54 4.42; H20 0.53 2.89 4.78; H21 1.64 4.07 4.03; C22 0.76 0.75 2.42; H23 -0.05 0.53 3.11; C24 1.81 -0.23 2.27; H25 1.63 -1.23 2.68; C26 -4.02 -1.38 2.14; H27 -4.81 -0.76 2.57; C28 -4.21 -2.82 2.02; H29 -5.23 -3.21 2.06; C30 -3.09 -3.71 2.19; H31 -3.34 -4.75 2.42; C32 -1.89 -3.17 2.93; H33 -2.12 -3.20 4.02; H34 -1.01 -3.82 2.78; C35 -1.53 -1.72 2.57; H36 -1.16 -1.21 3.48; H37 -0.65 -1.74 1.87; C38 -2.68 -0.88 2.02; H39 -2.58 0.20 2.20; Ru(s) -0.66 1.21 -1.52; Ru(s) 0.71 -1.31 -1.50; Ru(s) -1.98 -1.12 -0.61; Ru(s) 1.35 2.24 -0.12; Ru(s) 2.64 -0.19 -0.06; Ru(s) -4.45 -0.95 0.07; Ru(s) -3.20 -3.42 0.05"}}, "notes": ["Whatever has over nine atoms other than H is in a wider cell than the rest. Each energy is taken against its own cell's clean slab."], "doubts": ["Some of these results are doubtful; see the notes after them."], "notes_on_the_results": {"doubts": ["Ru(cymene)(chd)* has a ring that lies on the slab, and holds its Ru by only one carbon, so it's well on the way to splitting.", "Ru(cymene)* has a ring that lies on the slab, and holds its Ru by only one carbon, so it's well on the way to splitting."]}, "run_times": ["a search for a fragment's poses with the learned potential PET-MAD (139 atoms): 2,611 s on 16 vCPUs (AMD EPYC).", "a search for a step's saddles with the learned potential PET-MAD (139 atoms): 2,301 s on 16 vCPUs (Intel Xeon).", "rev-vdW-DF2 search for a saddle and its ends in our DFT code, with the learned potential PET-MAD choosing the steps (139 atoms): 2,667 s on 16 vCPUs (AMD EPYC).", "rev-vdW-DF2 relaxation of a slab in our DFT code (100 atoms): 60 s on 16 vCPUs (AMD EPYC).", "rev-vdW-DF2 single point on a slab in our DFT code, with a search for lower electronic states, 3 runs (100 to 139 atoms): 44 to 731 s each on 16 vCPUs (AMD EPYC).", "r²SCAN+rVV10 single point on a slab in our DFT code, with a search for lower electronic states, 2 runs (100 to 139 atoms): 226 to 322 s each on 16 vCPUs (AMD EPYC).", "optB88-vdW single point on a slab in our DFT code, with a search for lower electronic states, 2 runs (100 to 139 atoms): 54 to 76 s each on 16 vCPUs (AMD EPYC).", "RPBE single point on a slab in our DFT code, with a search for lower electronic states, 2 runs (100 to 139 atoms): 59 to 106 s each on 16 vCPUs (Intel Xeon).", "searches for saddles and their ends with a learned potential, and not DFT (139 atoms): 54 s on one shared H100.", "rev-vdW-DF2 force constants of an adsorbate by finite differences in our DFT code, 7 runs (139 atoms): 1,268 to 3,957 s each on 16 vCPUs (AMD EPYC, Intel Xeon)."]}